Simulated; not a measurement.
{"material": "Si/Si₀.₆₅₆₂₅Ge₀.₃₄₃₇₅ on Si₀.₇₁₈₇₅Ge₀.₂₈₁₂₅(001)", "family": "junctions of silicon, germanium and tin", "design": {"substrate": "Si0.71875Ge0.28125", "face": "001", "first": "Si", "second": "Si0.65625Ge0.34375"}, "junction": "Si/Si₀.₆₅₆₂₅Ge₀.₃₄₃₇₅ on Si₀.₇₁₈₇₅Ge₀.₂₈₁₂₅(001)", "substrate": "Si0.71875Ge0.28125", "face": "001", "method": "VASP. Each layer is strained to the substrate's lattice and relaxed in r²SCAN+rVV10. Its band edges are HSE06's, plus the shift that spin–orbit coupling gives the valence edge in r²SCAN. A superlattice of the two, relaxed in r²SCAN, lines them up. An alloy's conduction edge is the centre of its lowest unfolded valley. Its valence edge comes from the centre of its cell's three top levels, split again by the standard three-band formula, with its parents' calculated splitting under this strain and the cell's own strength of spin–orbit coupling.", "check_against_measurements": {"summary": "Against 19 measured junctions on (001), the barrier for holes missed by 0.10 eV on average, which passed narrowly. Most were measured by only one laboratory each, 17 have pure silicon as one side, and only three differ in tin, by up to 10%. The four barriers for electrons all join silicon to alloys with at most 35% germanium, so those in germanium-rich or tin alloys are unchecked, as are junctions of germanium with its tin alloys, the (110) face and the gaps.", "properties": {"barrier for holes": {"bar": "met", "least_change_taken_as_resolved": "0.2 eV"}, "barrier for electrons": {"bar": "missed, with only four measured junctions against the six needed, though those were 0.05 eV off on average", "least_change_taken_as_resolved": "0.2 eV"}}}, "limits": "The atoms are at rest and the interfaces abrupt. Each layer is taken as coherent and uniform, whether or not it could be grown so. This method's gaps are mostly too small, by up to about 0.3 eV in cubic III–V compounds, 0.5 in cubic II–VI ones and 0.9 in ZnO, so it can close a narrow gap that is really open. Against the centre of the top levels in cells of 256 atoms, in r²SCAN without spin–orbit coupling, an alloy's valence edge was mostly within 0.04 eV, but up to 0.12 too low in alloys of very unlike anions, whose highest, partly localised level lay up to 0.18 above it. The small cell also mixes the valleys, so the conduction edge can lie 0.3 eV above the cell's lowest level, and is then uncertain by about 0.1.", "definition": "A barrier is the step in energy that a carrier meets in passing from the first layer into the second, as the mean of the superlattice's two interfaces. For electrons it is the second layer's conduction edge less the first's, and for holes the first layer's valence edge less the second's.", "barriers_eV": {"HSE06": {"electrons": 0.291, "holes": -0.176}, "HSE06 with spin–orbit coupling": {"electrons": 0.291, "holes": -0.22}}, "alignment_as_calculated": "of type II, with electrons in the first layer and holes in the second, whose edges lie 0.72 eV apart", "first_layer": {"material": "Si", "cell": "four atoms", "unstrained_a_by_Vegards_law_A": 5.432, "mean_strain_in_plane_percent": 1.12, "strain_along_growth_axis_percent": -0.87, "mean_tensile_stress_in_plane_GPa": 2.0, "mean_bond_lengths_A": {"Si–Si": 2.363}, "band_gap_eV": {"HSE06": 0.943, "HSE06 with spin–orbit coupling": 0.94}, "HSE06_valleys_above_conduction_edge_eV": {"Δ": [0.18, 0.18, -0.0], "X": [0.33, 0.33, 0.17], "L": [1.13, 1.13, 1.13, 1.13], "Γ": [2.22]}, "r2SCAN_splitting_of_top_two_valence_bands_eV": 0.133, "structure_before_relaxing": {"cell_A": [[3.884, 0.0, 0.0], [0.0, 3.884, 0.0], [0.0, 0.0, 5.375]], "symbols": ["Si", "Si", "Si", "Si"], "positions_A": [[0.0, 0.0, 0.672], [1.942, 0.0, 2.016], [1.942, 1.942, 3.36], [0.0, 1.942, 4.703]]}, "structure_after_relaxing": {"cell_A": [[3.884, 0.0, 0.0], [0.0, 3.884, 0.0], [0.0, 0.0, 5.385]], "symbols": ["Si", "Si", "Si", "Si"], "positions_A": [[-0.0, 0.0, 0.673], [1.942, -0.0, 2.019], [1.942, 1.942, 3.366], [0.0, 1.942, 4.712]]}}, "second_layer": {"material": "Si0.65625Ge0.34375", "cell": "one special quasirandom structure of 32 atoms", "unstrained_a_by_Vegards_law_A": 5.507, "mean_strain_in_plane_percent": -0.25, "strain_along_growth_axis_percent": -0.03, "mean_tensile_stress_in_plane_GPa": -0.2, "mean_bond_lengths_A": {"Ge–Ge": 2.432, "Si–Ge": 2.39, "Si–Si": 2.357}, "band_gap_eV": {"HSE06": 1.058, "HSE06 with spin–orbit coupling": 1.011}, "HSE06_valleys_above_conduction_edge_eV": {"Δ": [0.0, 0.0, 0.0], "X": [0.1, 0.11, 0.09], "L": [0.66, 0.64, 0.63, 0.65], "Γ": [1.95]}, "splitting_of_top_two_valence_bands_from_its_parents_under_this_strain_eV": 0.022, "small_cells_own_highest_level_above_the_valence_edge_eV": -0.001, "structure_before_relaxing": {"cell_A": [[7.768, 0.0, 0.0], [0.0, 7.768, 0.0], [0.0, 0.0, 11.04]], "symbols": ["Si", "Si", "Si", "Ge", "Si", "Si", "Si", "Si", "Ge", "Ge", "Ge", "Si", "Ge", "Si", "Si", "Si", "Si", "Ge", "Ge", "Si", "Si", "Si", "Si", "Ge", "Ge", "Si", "Ge", "Si", "Si", "Si", "Ge", "Si"], "positions_A": [[0.0, 0.0, 0.69], [1.942, 0.0, 2.07], [1.942, 1.942, 3.45], [0.0, 1.942, 4.83], [0.0, 0.0, 6.21], [1.942, 0.0, 7.59], [1.942, 1.942, 8.97], [0.0, 1.942, 10.35], [0.0, 3.884, 0.69], [1.942, 3.884, 2.07], [1.942, 5.826, 3.45], [0.0, 5.826, 4.83], [0.0, 3.884, 6.21], [1.942, 3.884, 7.59], [1.942, 5.826, 8.97], [0.0, 5.826, 10.35], [3.884, 0.0, 0.69], [5.826, 0.0, 2.07], [5.826, 1.942, 3.45], [3.884, 1.942, 4.83], [3.884, 0.0, 6.21], [5.826, 0.0, 7.59], [5.826, 1.942, 8.97], [3.884, 1.942, 10.35], [3.884, 3.884, 0.69], [5.826, 3.884, 2.07], [5.826, 5.826, 3.45], [3.884, 5.826, 4.83], [3.884, 3.884, 6.21], [5.826, 3.884, 7.59], [5.826, 5.826, 8.97], [3.884, 5.826, 10.35]]}, "structure_after_relaxing": {"cell_A": [[7.768, 0.0, 0.0], [0.0, 7.768, 0.0], [0.0, 0.0, 11.011]], "symbols": ["Si", "Si", "Si", "Ge", "Si", "Si", "Si", "Si", "Ge", "Ge", "Ge", "Si", "Ge", "Si", "Si", "Si", "Si", "Ge", "Ge", "Si", "Si", "Si", "Si", "Ge", "Ge", "Si", "Ge", "Si", "Si", "Si", "Ge", "Si"], "positions_A": [[0.033, 0.007, 0.656], [1.947, 0.021, 2.044], [1.971, 1.906, 3.445], [0.029, 1.911, 4.825], [0.003, -0.021, 6.224], [1.942, -0.007, 7.57], [1.922, 1.935, 8.915], [0.001, 1.918, 10.281], [-0.018, 3.878, 0.657], [1.942, 3.864, 2.094], [1.943, 5.866, 3.475], [0.0, 5.854, 4.853], [0.01, 3.906, 6.225], [1.966, 3.89, 7.602], [1.949, 5.833, 8.943], [0.028, 5.851, 10.308], [3.853, -0.02, 0.672], [5.823, -0.008, 2.014], [5.796, 1.956, 3.444], [3.855, 1.937, 4.847], [3.88, 0.006, 6.209], [5.826, 0.02, 7.544], [5.847, 1.927, 8.915], [3.884, 1.912, 10.286], [3.902, 3.907, 0.674], [5.827, 3.892, 2.066], [5.826, 5.812, 3.474], [3.884, 5.83, 4.874], [3.872, 3.877, 6.21], [5.802, 3.863, 7.576], [5.819, 5.841, 8.943], [3.856, 5.856, 10.313]]}}, "superlattice_before_relaxing": {"cell_A": [[7.768, 0.0, 0.0], [0.0, 7.768, 0.0], [0.0, 0.0, 32.671]], "symbols": ["Si", "Si", "Si", "Si", "Si", "Si", "Si", "Si", "Si", "Si", "Si", "Si", "Si", "Si", "Si", "Si", "Si", "Si", "Si", "Si", "Si", "Si", "Si", "Si", "Si", "Si", "Si", "Si", "Si", "Si", "Si", "Si", "Si", "Si", "Si", "Si", "Si", "Si", "Si", "Si", "Si", "Si", "Si", "Si", "Si", "Si", "Si", "Si", "Si", "Si", "Si", "Ge", "Si", "Si", "Si", "Si", "Ge", "Ge", "Ge", "Si", "Ge", "Si", "Si", "Si", "Si", "Ge", "Ge", "Si", "Si", "Si", "Si", "Ge", "Ge", "Si", "Ge", "Si", "Si", "Si", "Ge", "Si", "Si", "Si", "Si", "Ge", "Ge", "Ge", "Ge", "Si", "Si", "Ge", "Ge", "Si", "Ge", "Si", "Ge", "Si"], "positions_A": [[0.0, 0.0, 0.673], [1.942, 0.0, 2.019], [1.942, 1.942, 3.366], [0.0, 1.942, 4.712], [0.0, 0.0, 6.058], [1.942, 0.0, 7.404], [1.942, 1.942, 8.75], [0.0, 1.942, 10.096], [0.0, 0.0, 11.443], [1.942, 0.0, 12.789], [1.942, 1.942, 14.135], [0.0, 1.942, 15.481], [0.0, 3.884, 0.673], [1.942, 3.884, 2.019], [1.942, 5.826, 3.366], [0.0, 5.826, 4.712], [0.0, 3.884, 6.058], [1.942, 3.884, 7.404], [1.942, 5.826, 8.75], [0.0, 5.826, 10.096], [0.0, 3.884, 11.443], [1.942, 3.884, 12.789], [1.942, 5.826, 14.135], [0.0, 5.826, 15.481], [3.884, 0.0, 0.673], [5.826, 0.0, 2.019], [5.826, 1.942, 3.366], [3.884, 1.942, 4.712], [3.884, 0.0, 6.058], [5.826, 0.0, 7.404], [5.826, 1.942, 8.75], [3.884, 1.942, 10.096], [3.884, 0.0, 11.443], [5.826, 0.0, 12.789], [5.826, 1.942, 14.135], [3.884, 1.942, 15.481], [3.884, 3.884, 0.673], [5.826, 3.884, 2.019], [5.826, 5.826, 3.366], [3.884, 5.826, 4.712], [3.884, 3.884, 6.058], [5.826, 3.884, 7.404], [5.826, 5.826, 8.75], [3.884, 5.826, 10.096], [3.884, 3.884, 11.443], [5.826, 3.884, 12.789], [5.826, 5.826, 14.135], [3.884, 5.826, 15.481], [0.033, 0.007, 16.81], [1.947, 0.021, 18.198], [1.971, 1.906, 19.6], [0.029, 1.911, 20.98], [0.003, 7.747, 22.379], [1.942, 7.761, 23.725], [1.922, 1.935, 25.07], [0.001, 1.918, 26.435], [7.75, 3.878, 16.811], [1.942, 3.864, 18.249], [1.943, 5.866, 19.629], [0.0, 5.854, 21.008], [0.01, 3.906, 22.38], [1.966, 3.89, 23.756], [1.949, 5.833, 25.097], [0.028, 5.851, 26.463], [3.853, 7.748, 16.827], [5.823, 7.76, 18.168], [5.796, 1.956, 19.598], [3.855, 1.937, 21.001], [3.88, 0.006, 22.363], [5.826, 0.02, 23.699], [5.847, 1.927, 25.069], [3.884, 1.912, 26.44], [3.902, 3.907, 16.828], [5.827, 3.892, 18.22], [5.826, 5.812, 19.628], [3.884, 5.83, 21.028], [3.872, 3.877, 22.364], [5.802, 3.863, 23.73], [5.819, 5.841, 25.097], [3.856, 5.856, 26.468], [0.033, 0.007, 27.821], [1.947, 0.021, 29.209], [1.971, 1.906, 30.611], [0.029, 1.911, 31.991], [7.75, 3.878, 27.823], [1.942, 3.864, 29.26], [1.943, 5.866, 30.64], [0.0, 5.854, 32.019], [3.853, 7.748, 27.838], [5.823, 7.76, 29.179], [5.796, 1.956, 30.609], [3.855, 1.937, 32.012], [3.902, 3.907, 27.839], [5.827, 3.892, 29.231], [5.826, 5.812, 30.639], [3.884, 5.83, 32.039]]}, "superlattice_after_relaxing": {"cell_A": [[7.768, 0.0, 0.0], [0.0, 7.768, 0.0], [0.0, 0.0, 32.671]], "symbols": ["Si", "Si", "Si", "Si", "Si", "Si", "Si", "Si", "Si", "Si", "Si", "Si", "Si", "Si", "Si", "Si", "Si", "Si", "Si", "Si", "Si", "Si", "Si", "Si", "Si", "Si", "Si", "Si", "Si", "Si", "Si", "Si", "Si", "Si", "Si", "Si", "Si", "Si", "Si", "Si", "Si", "Si", "Si", "Si", "Si", "Si", "Si", "Si", "Si", "Si", "Si", "Ge", "Si", "Si", "Si", "Si", "Ge", "Ge", "Ge", "Si", "Ge", "Si", "Si", "Si", "Si", "Ge", "Ge", "Si", "Si", "Si", "Si", "Ge", "Ge", "Si", "Ge", "Si", "Si", "Si", "Ge", "Si", "Si", "Si", "Si", "Ge", "Ge", "Ge", "Ge", "Si", "Si", "Ge", "Ge", "Si", "Ge", "Si", "Ge", "Si"], "positions_A": [[-0.004, -0.02, 0.711], [1.947, -0.005, 2.035], [1.943, 1.941, 3.374], [-0.0, 1.942, 4.716], [-0.001, -0.001, 6.059], [1.941, -0.0, 7.405], [1.942, 1.944, 8.748], [-0.001, 1.944, 10.091], [0.002, 0.0, 11.427], [1.941, 0.001, 12.772], [1.941, 1.94, 14.12], [0.001, 1.917, 15.464], [0.009, 3.901, 0.698], [1.947, 3.887, 2.037], [1.948, 5.826, 3.382], [-0.002, 5.825, 4.714], [-0.0, 3.884, 6.06], [1.941, 3.884, 7.404], [1.942, 5.824, 8.748], [-0.0, 5.824, 10.09], [-0.003, 3.884, 11.439], [1.94, 3.884, 12.779], [1.938, 5.829, 14.117], [0.006, 5.854, 15.471], [3.886, 0.002, 0.682], [5.819, 0.001, 2.038], [5.824, 1.945, 3.374], [3.884, 1.943, 4.719], [3.885, 0.001, 6.064], [5.827, 0.0, 7.406], [5.827, 1.943, 8.748], [3.885, 1.945, 10.092], [3.883, -0.001, 11.43], [5.828, -0.001, 12.766], [5.828, 1.928, 14.121], [3.884, 1.92, 15.457], [3.874, 3.88, 0.669], [5.82, 3.882, 2.018], [5.82, 5.822, 3.372], [3.886, 5.824, 4.725], [3.884, 3.882, 6.064], [5.827, 3.883, 7.405], [5.826, 5.825, 8.748], [3.884, 5.824, 10.091], [3.887, 3.885, 11.442], [5.829, 3.886, 12.794], [5.831, 5.841, 14.127], [3.879, 5.852, 15.453], [0.03, 0.005, 16.836], [1.955, 0.02, 18.202], [1.975, 1.907, 19.603], [0.031, 1.911, 20.983], [0.003, 7.747, 22.381], [1.941, 7.761, 23.727], [1.922, 1.935, 25.069], [0.001, 1.917, 26.429], [7.747, 3.882, 16.836], [1.949, 3.867, 18.254], [1.95, 5.867, 19.636], [0.0, 5.856, 21.008], [0.011, 3.907, 22.381], [1.966, 3.891, 23.759], [1.948, 5.834, 25.096], [0.029, 5.85, 26.458], [3.856, 7.768, 16.812], [5.815, 7.765, 18.179], [5.793, 1.957, 19.611], [3.854, 1.937, 21.011], [3.88, 0.007, 22.371], [5.826, 0.021, 23.7], [5.847, 1.927, 25.068], [3.884, 1.91, 26.438], [3.907, 3.889, 16.822], [5.82, 3.89, 18.233], [5.819, 5.814, 19.635], [3.884, 5.831, 21.041], [3.872, 3.877, 22.372], [5.802, 3.864, 23.732], [5.819, 5.842, 25.097], [3.854, 5.857, 26.466], [0.033, 0.007, 27.812], [1.939, 0.022, 29.208], [1.965, 1.907, 30.611], [0.023, 1.934, 32.0], [7.752, 3.877, 27.815], [1.94, 3.861, 29.254], [1.935, 5.863, 30.634], [0.0, 5.831, 32.03], [3.852, 7.747, 27.841], [5.83, 7.759, 29.176], [5.801, 1.958, 30.599], [3.861, 1.934, 31.994], [3.901, 3.908, 27.834], [5.829, 3.892, 29.221], [5.834, 5.809, 30.632], [3.884, 5.831, 32.014]]}, "run_times": ["r²SCAN+rVV10 relaxation of a strained layer in VASP, 2 runs (4 to 32 atoms): 73 to 1,438 s each on 16 vCPUs (AMD EPYC).", "r²SCAN and HSE06 levels of a strained layer in VASP, 2 runs (4 to 32 atoms): 29 to 1,292 s each on 16 vCPUs (AMD EPYC).", "r²SCAN levels of a strained layer, without and with spin–orbit coupling, in VASP, 2 runs (4 to 32 atoms): 25 to 1,327 s each on 16 vCPUs (AMD EPYC).", "r²SCAN relaxation of the superlattice in VASP (96 atoms): 762 s on 60 vCPUs (Intel Xeon)."]}